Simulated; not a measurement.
{"formula": "BS", "space_group": "R-3m", "property": "surface energy and band edges", "of": {"face": "(0 0 0 1)", "termination": "S, with B at 0.84 Å beneath it as cut"}, "method": {"name": "r²SCAN+rVV10 on a slab, with HSE06 for the band edges that are marked so", "program": "dft", "known_error": "In our tests on ten faces, ionisation energies were on average 0.4 eV off in HSE06 and 0.8 in r²SCAN, and up to 1.1 and 1.7 too low (MgO), and seven faces' affinities 0.3 and 0.4 eV off on average, and up to 0.9 and 1.2; the surface energy is untested."}, "notes": ["Layers, chains or molecules can stay where the learned potential left them, with forces under the limit, so the outer atoms' moves are unsure.", "The cut breaks no bond between nearest neighbours.", "The slab is bare and stoichiometric. A learned potential (PET-OMat) chose its cut and starting positions, from which r²SCAN+rVV10 relaxed it, with its middle held. A reconstruction may have been missed.", "The remaining notes are on the crystal's structure and ground state.", "The gap in r²SCAN+rVV10 is typically 20 to 30% too narrow, by our tests."], "values": {"surface_energy_J_per_m2": 0.16, "cleavage_energy_meV_per_A2": 19.4, "ionisation_energy_eV": 5.24, "electron_affinity_eV": 3.01, "ionisation_energy_hse06_eV": 5.64, "electron_affinity_hse06_eV": 2.69, "gap_at_face_eV": 2.23, "tensile_surface_stress_averaged_over_directions_N_per_m": 0.0, "outer_atoms_move_out_from_slab_middle_A": {"S": 0.0}}, "structure": {"cell": {"a": 3.05, "c": 20.446}, "sites": [["B", "6c", 0, 0, 0.0415], ["S", "6c", 0, 0, 0.251]], "relaxed_in": "r²SCAN+rVV10", "starting_structure": "a calculated one from the Open Quantum Materials Database", "slab": {"atoms": 12, "thickness_A": 20.4, "surface_cell": {"a": 3.05, "b": 3.05, "gamma": 120.0}}}, "ground_state": {"method": "r²SCAN+rVV10", "program": "dft", "energy_above_hull_meV_per_atom": 0, "magnetic_order": "none"}, "run_times": {"this_property": ["The learned potential PET-OMat, first guess at the structure, which DFT may not use (4 atoms): 14 s on 4 vCPUs (Intel Xeon).", "The learned potential PET-OMat, screening and relaxations of candidate slabs (at most 128 atoms, 12 faces): 71 s on 16 vCPUs (Intel Xeon).", "r²SCAN+rVV10 relaxation in a fixed cell, 2 runs (36 k-points, cell with vacuum, 2 steps): 5 s (8 atoms) and 8 s (12 atoms) on 4 vCPUs (AMD EPYC).", "r²SCAN+rVV10 single point, 4 runs: from 4 s (4 atoms, 196 k-points) to 6 s (12 atoms, 49 k-points, cell with vacuum) on 4 vCPUs (AMD EPYC), summing to 19 s.", "r²SCAN+rVV10 single point with band energies, 3 runs: from 4 s (4 atoms, 200 k-points, bands at 1 k-point) to 7 s (12 atoms, 49 k-points, bands at 19 k-points, cell with vacuum) on 4 vCPUs (AMD EPYC), summing to 15 s.", "HSE06 single point with band energies (4 atoms, 200 k-points, bands at 3 k-points): 5 s on 16 vCPUs (AMD EPYC 9R14).", "HSE06 single point (8 atoms, 16 k-points, cell with vacuum): 6 s on 16 vCPUs (AMD EPYC).", "Together these used 26 vCPU-minutes."]}}